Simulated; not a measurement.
{"formula": "SbO(PO4)", "space_group": "C2/c", "property": "quasiparticle band gap", "method": {"name": "G₀W₀ from r²SCAN, without phonons or spin–orbit coupling, but for the values that name the coupling", "program": "dft", "known_error": "In our tests on 25 oxides such as SnO₂, CaO and LaAlO₃, G₀W₀ from r²SCAN missed 12 measured band gaps by 0.4 eV on average, either way, and lay 0.3 above 13 edges of absorption."}, "notes": ["For the gap with spin–orbit coupling, each band edge is moved as the coupling moves it in r²SCAN.", "Excitons absorb light below this gap: by some tens of meV in a covalent semiconductor, by up to several tenths of an eV in an oxide, and by 1 to 4 eV where molecular ions or separate groups, such as NO₂⁻ or VO₄³⁻, hold them.", "The DFT code gives the quasiparticle levels, and our own scripts extrapolate them in plane waves and k-points and interpolate them onto a denser mesh of k-points.", "Coordinates of k are in the reciprocal axes of the conventional cell."], "caution": "Some of these results are doubtful; see the notes after them.", "values": {"band_gap_eV": 6.02, "gap_type": "indirect, but nearly direct", "valence_top_at": "zone-boundary point k = (0.5, 0.5, 0)", "conduction_bottom_at": "Γ", "least_direct_gap_eV": 6.05, "least_direct_gap_at": "Γ", "numerical_error_eV": 0.06, "quasiparticle_weight_at_valence_top": 0.78, "quasiparticle_weight_at_conduction_bottom": 0.84, "gap_between_the_same_states_in_r²SCAN_eV": 3.73, "gap_between_the_same_states_with_bare_exchange_eV": 13.8, "band_gap_with_spin_orbit_eV": 6.02, "least_direct_gap_with_spin_orbit_eV": 6.06}, "structure": {"cell": {"a": 6.794, "b": 8.089, "c": 7.06, "beta": 115.98}, "sites": [["Sb", "4a", 0, 0, 0], ["P", "4e", 0, 0.3323, 0.25], ["O", "4e", 0, 0.9097, 0.25], ["O", "8f", 0.0903, 0.2234, 0.1271], ["O", "8f", 0.1837, 0.4425, 0.4033]], "relaxed_in": "r²SCAN", "starting_structure": "a measured one from the Crystallography Open Database"}, "ground_state": {"method": "r²SCAN", "program": "dft", "energy_above_hull_meV_per_atom": 0, "band_gap_eV": 3.7, "band_gap_with_spin_orbit_eV": 3.7, "magnetic_order": "none"}, "notes_on_the_results": {"notes": ["Other k-points, in another valley or along a flat band, lie so near an edge in energy that whether the gap is direct is too close to tell. Taken at face value, the valence band is 0.04 eV lower at Γ than at the zone-boundary point k = (0.5, 0.5, 0).", "In r²SCAN the valence-band top is at Γ, where G₀W₀'s band is too near its own top to tell which is higher.", "On 30 k-points, with the screening and the empty bands cut off at 100 eV, G₀W₀'s gap is an unconverged 5.88 eV. Extrapolating the mesh, from 16 and 30 points, changes that by −0.02 eV. Extrapolating the basis, by runs with harder PAW files and cutoffs of up to 260 eV on a coarser mesh, and by a remainder that is fitted to higher cutoffs in small cells, changes it by +0.16 eV. An edge lies between the mesh's points, where the correction is interpolated. The numerical error is about ±0.06 eV, mostly from the basis.", "Spin–orbit coupling changes r²SCAN's gap by under 0.02 eV.", "The remaining notes are on the crystal's structure and ground state.", "Learned potentials relaxed some other structures of this formula and put them higher, and DFT didn't calculate them, so one may still be lower."]}, "run_times": {"this_property": ["G₀W₀@r²SCAN quasiparticle energies with their ground state, 6 runs (14 atoms): from 7 s (3 k-points, 446 bands, 100 eV screening cutoff) to 38 s (3 k-points, 1,716 bands, 260 eV screening cutoff) on 4 vCPUs (AMD EPYC), summing to 2.1 min.", "r²SCAN single point with band energies (14 atoms, 63 k-points, bands at 14 k-points): 9 s on 4 vCPUs (AMD EPYC).", "r²SCAN+SOC single point with band energies (14 atoms, 63 k-points, with a search for the band edges over many further k-points): 13 s on 16 vCPUs (AMD EPYC).", "Together these used 13 vCPU-minutes."]}}